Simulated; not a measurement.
{"formula": "CrCoH", "space_group": "Pmma", "property": "plasma frequency and Fermi velocity", "method": {"name": "r²SCAN", "program": "The DFT code and BoltzTraP2 26.3.1", "known_error": "In our tests on 28 metals, its plasma frequencies missed the measured ones by 13% in the median and were mostly too high, most of all in the magnets Fe and FeSn, at 1.7 and 2.6 times the measured."}, "notes": ["BoltzTraP2 interpolated the bands from 586 irreducible k-points. The sums over the Fermi surface are at 300 K, without spin–orbit coupling, averaged over magnetic domains. The plasma frequency is Drude's, unscreened. All electrons are taken to have one mean free path λ, which isn't calculated. Correlations that make electrons heavier are left out.", "These are the figures of the magnetic order that is given, and can change much with that order.", "The remaining notes are on the crystal's structure and ground state.", "r²SCAN can give a metal moments that are too large, or that the real one lacks, and can choose the wrong order.", "r²SCAN puts the magnetic metals Cr, Fe and Co too low in energy beside many of their compounds, so this crystal's energy above the hull may be too high."], "caution": "The crystal's structure or ground state is in some doubt; see the notes after the results.", "values": {"plasma_frequency_eV": 2.72, "rms_fermi_velocity_1e5_m_per_s": 2.82, "resistivity_times_mean_free_path_1e-16_ohm_m2": 19.4, "lowest_plasma_frequency_eV": 2.39, "highest_plasma_frequency_eV": 3.01, "resistivity_times_mean_free_path_along_best_axis_1e-16_ohm_m2": 16.1, "resistivity_times_mean_free_path_along_worst_axis_1e-16_ohm_m2": 26.5}, "structure": {"cell": {"a": 4.216, "b": 2.653, "c": 4.452}, "sites": [["Cr", "2e", 0.25, 0, 0.196], ["Co", "2f", 0.25, 0.5, 0.6635], ["H", "2b", 0, 0.5, 0]], "relaxed_in": "r²SCAN", "starting_structure": "a calculated one, made by putting other elements into a structure from the Materials Project or the Crystallography Open Database and relaxing it with the learned potential PET-OMat"}, "ground_state": {"method": "r²SCAN", "program": "dft", "energy_above_hull_meV_per_atom": 79, "magnetic_order": "antiferromagnetic", "kind_of_order_is_decided_in_this_method": false}, "notes_on_the_results": {"notes": ["The plasma frequency is 3.01 eV along c, 2.74 along b and 2.39 along a, with a root mean square of 2.72. On their own k-mesh, these sums have 0.30 states per eV and atom at the Fermi level.", "The resistivity times λ is 16.1 × 10⁻¹⁶ Ω m² along c, 18.4 along b and 26.5 along a, with a harmonic mean of 19.4.", "The remaining notes are on the crystal's structure and ground state.", "The magnetic order is undecided, since the lowest states are too close to rank with confidence.", "In its magnetic order, a distortion strains the crystal by up to 0.8% and shifts atoms by up to 0.03 Å, which is averaged out in the structure that is given."]}, "run_times": {"this_property": ["r²SCAN single point with band energies, 3 runs (12 atoms, 1,000 k-points, spin-polarised): from 37 s (bands at 320 k-points) to 73 s (bands at 586 k-points) on 16 vCPUs (Intel Xeon), summing to 2.7 min.", "BoltzTraP2, band interpolation and Boltzmann transport, 2 runs (12 atoms, 14 bands): 7 s (218 irreducible k-points) and 7 s (586 irreducible k-points) on 4 vCPUs (AMD EPYC).", "Together these used 44 vCPU-minutes."]}}